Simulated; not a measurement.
{"formula": "Mo", "space_group": "Im-3m", "property": "dilute substitutional solute", "of": {"solute": "Cu"}, "method": {"name": "r²SCAN supercell, relaxed in a fixed cell and corrected for its strain", "program": "dft", "known_error": "In pure non-magnetic metals, plain r²SCAN missed 22 measured heats of solution by 0.13 eV on average and up to 0.5, 32 changes of volume by 0.6 Å³ and up to 3.8, with transition metals' the worst, and 18 bindings with a vacancy by 0.07 eV and up to 0.2, and all three heats at saturation were 0.3 to 0.7 eV too high."}, "notes": ["One atom of Cu took the place of one of Mo in a supercell of 54 atoms that repeats every 9.5 Å, and the atoms were relaxed in the fixed cell.", "No site between the atoms was calculated. Each relaxation kept its starting symmetry, so a lower form with less would have been missed. Zero-point motion and the entropy of vibrations are left out."], "structure": {"cell": {"a": 3.151}, "sites": [["Mo", "2a", 0, 0, 0]], "relaxed_in": "r²SCAN", "starting_structure": "a measured one from the Crystallography Open Database"}, "values": {"replaces": "Mo", "heat_of_solution_from_its_element_eV": 1.12, "heat_of_solution_at_saturation_eV": 1.12, "change_of_volume_Å3_per_solute_atom": -3.2, "strongest_binding_with_a_neighbouring_vacancy_eV": 0.17}, "ground_state": {"method": "r²SCAN", "program": "dft", "energy_above_hull_meV_per_atom": 0, "magnetic_order": "none"}, "notes_on_the_results": {"notes": ["Its heat of solution is 1.12 eV, counted from fcc Cu (space group Fm-3m). None of the compounds of Cu that were calculated would form first, so the heat at saturation is the same. The higher that is, the less dissolves.", "Relaxing moves the nearest atoms: 14 Mo by 0.01 Å inwards on average. By the cell's stress and the host's bulk modulus, each atom of Cu would shrink the crystal by 3.2 Å³, or 20% of a mean atom's volume. The Cu has next to no moment.", "Its binding energy with a vacancy of Mo at 2.73 Å is 0.17 eV, so they attract. There the Cu moves 0.11 Å towards the empty site. With other neighbours it is −0.17 eV for Mo at 3.15 Å. Each is counted from the solute and the vacancy in cells of their own, with every cell corrected for its strain."]}, "run_times": {"this_property": ["Choice of a supercell: 3 s on 16 vCPUs (Intel Xeon).", "r²SCAN single point, 3 runs (1 atom, 24×24×24 k-mesh): 4 to 5 s each on 4 vCPUs (AMD EPYC), summing to 14 s.", "r²SCAN single point, 10 runs: from 22 s (54 atoms, 3×3×3 k-mesh, spin-polarised) to 2.9 min (53 atoms, 256 k-points) on 16 vCPUs (AMD EPYC), summing to 11 min.", "r²SCAN relaxation in a fixed cell, 8 runs (3×3×3 k-mesh): from 13 s to 42 s (both of those: 53 atoms, 5 steps) on 16 vCPUs (AMD EPYC), summing to 3.5 min.", "Together these used 3.8 vCPU-hours.", "Its runs, timed or not, include those on the perfect crystal, but not any shared ones behind its elements' energies and its competing phases."]}}